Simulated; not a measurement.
{"formula": "Rh2CuAl", "space_group": "Fm-3m", "property": "optical response and colour of a metal", "method": {"name": "r²SCAN", "program": "dft", "known_error": "In our tests on 21 metals, its reflectance near 633 nm missed the measured one by 4 percentage points in the median, but by 19 to 28 in copper, TiN and AuAl₂, and in an earlier test by 38 in VN."}, "notes": ["The spectrum is that of independent particles, without local fields or spin–orbit coupling. The free electrons' damping isn't calculated, but taken as 0.1 eV. The transitions between bands are smeared by 0.1 eV, and their lifetimes, which would smooth peaks and dips, are left out.", "A reflectance is a flat surface's at normal incidence, and the colour is that of its mirror reflection in daylight. They and ε are means over polarisations. The film is free-standing and has that mean ε, and the sunlight is AM1.5G. The sphere is far smaller than the wavelength, and a value for a range is a mean over photon energy.", "r²SCAN puts the filled d bands of Cu too high, so any transitions from them begin too low, in a true metal by some tenths of an eV.", "The lowest plasmon is taken as the first energy at which ε₁ rises through zero with an ε₂ under 2, or under 5 if that zero is sharp. The strongest peak of energy loss can lie far higher. Over 8 eV ε₁ often grazes zero, so the plasmon can be many eV wide, and another zero could have counted. Its energy hasn't been tested against measurement."], "values": {"unscreened_plasma_energy_of_free_electrons_eV": 6.01, "lowest_plasmon_eV": 19.27, "interband_onset_eV": null, "reflectance_percent": {"450 nm": 52, "550 nm": 55, "633 nm": 55, "650 nm": 55}, "permittivity_at_633_nm": {"ε1": -2.6, "ε2": 19}, "interband_ε2": {"0.5 eV": 36, "0.75 eV": 27, "1 eV": 30, "1.25 eV": 20, "1.5 eV": 16, "2 eV": 18, "3 eV": 13, "5 eV": 5.1}, "plasmonic_quality_−ε1/ε2_at_633_nm": 0.14, "colour_CIELAB": {"L*": 79, "a*": 0, "b*": 2, "C*": 2}, "sunlight_absorbed_by_an_opaque_piece_percent": 37, "daylight_through_a_10_nm_film_percent": 25, "absorption_of_a_small_sphere_in_water_um2_per_um3": {"400 to 700 nm": 17, "700 to 1350 nm": 6.2}, "mean_interband_ε2_from_800_to_2500_nm": 26}, "structure": {"cell": {"a": 5.919}, "sites": [["Rh", "8c", 0.25, 0.25, 0.25], ["Cu", "4a", 0, 0, 0], ["Al", "4b", 0.5, 0.5, 0.5]], "relaxed_in": "r²SCAN", "starting_structure": "a calculated one from the Alexandria database"}, "ground_state": {"method": "r²SCAN", "program": "dft", "energy_above_hull_meV_per_atom": 41, "magnetic_order": "none"}, "notes_on_the_results": {"notes": ["The mean ε₁ first rises through zero at 5.36 eV, but with an ε₂ of 4.1 that is too damped to count as a plasmon. With such a loss a zero counts only if its width is under a fifth of its energy, and this one's width is 2.29 eV. The lowest zero that is sharp, or has little loss, is the plasmon at 19.27 eV.", "Up to 8 eV, the mean ε₂ of the transitions between bands has a local peak of 7.6 at 6.3 eV. It is already over 1 at 0.3 eV, the lowest energy that is looked at, so no onset is given. A clear window, in which it stays under 1 just above the plasmon, is looked for only where the plasmon lies under 5 eV.", "The absorption of a small sphere of it in water has no strong, clear peak between 0.5 and 5 eV, but rises to 83 μm² per μm³ by 5 eV. The sphere's plasmon needs ε₁ near −3.5 and a small ε₂."]}, "run_times": {"this_property": ["r²SCAN single point with independent-particle optics (4 atoms, 11×11×11 k-mesh, 57 bands, k·p interpolation between the k-points): 27 s on 4 vCPUs (AMD EPYC)."]}}